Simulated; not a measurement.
{"property": "XPS core-level shifts at a defect", "host": "Hf₀.₅Zr₀.₅O₂ in hafnia's polar orthorhombic form, with Hf and Zr in alternate (001) planes", "formula": "HfZrO4", "space_group": "Pc", "defect": "Al on a site of Hf next to F on a site of O", "symbol": "Al_Hf–F_O(0)", "charge": 0, "series": ["Core-level shifts of Al in Hf₀.₅Zr₀.₅O₂ in hafnia's polar orthorhombic form, with Hf and Zr in alternate (001) planes", "Core-level shifts of F in Hf₀.₅Zr₀.₅O₂ in hafnia's polar orthorhombic form, with Hf and Zr in alternate (001) planes", "Core-level shifts of the host's atoms around a guest on a site of Hf next to F on a site of O in Hf₀.₅Zr₀.₅O₂ in hafnia's polar orthorhombic form, with Hf and Zr in alternate (001) planes"], "method": "Every value is calculated by DFT, and not measured, in the plane-wave PAW program VASP 6.6.1. The cell has 144 sites, on a lattice from r²SCAN in our DFT code, with one mean-value k-point, a cutoff of 410 eV and the PAW files Al_GW, F, Hf_sv_GW, O and Zr_sv. The start is the lowest state of this charge in an earlier search of many sites, shapes and spins, in r²SCAN and HSE06. Its relaxation is in the meta-GGA r²SCAN, as a closed shell. That state's bonds, charges and core levels are used to choose at most three atoms, within 5.5 Å of the defect. On that structure, r²SCAN, the screened hybrid HSE06 and the GGA PBEsol give each one's binding energy as the difference of two total energies (ΔSCF), without and with a whole core hole. Its electron leaves the cell, the valence electrons relax, and the atoms and the other core electrons are held. The hole has no spin, and there is no spin–orbit coupling. Such an energy holds a constant of the PAW file, so only its shift is given, from a reference in the same supercell. Our own code aligns each cell with the perfect one by its far atoms' core levels, and takes out the potential of a charged defect's images, as Kumagai and Oba's point charges (Phys. Rev. B 89, 195205) in the crystal's calculated static permittivity. Bader charges are from critic2, with the smooth valence density summed in the whole density's basins, so they can differ from all-electron ones. The warm-ups start from neutral atoms' density, which in a charged cell draws a harmless warning from VASP's mixer (BRMIX).", "definitions": "A positive shift is to a higher binding energy. It's that between two peaks of one sample, with one Fermi level, in the limit of few defects. A defect that moves the Fermi level also moves all the peaks together, which isn't counted. A charged defect's own potential is counted, with no screening by free carriers or by a nearby defect of the other sign. The initial-state part is from the Kohn–Sham core level in the ground state, and the screening part is the rest, which is negative where the electrons screen the hole better than at the reference. The final state is the one that an SCF with a closed shell reached, and there are no satellites, widths or intensities. Few atoms lie beside a dilute defect, so a shift doesn't show that its peak could be seen. A small v is a vacancy.", "lab_check": "This method missed its lab check, whose mark was a mean miss of 25%. On 36 shifts of a host's atom with one or two known bonds changed, r²SCAN's mean miss was 0.63 eV, or 56% of the measured shifts' mean size (59% in HSE06 and 52% in PBEsol). Of the 34 that were measured at 0.3 eV or more, it gave 33 the right sign and 1 almost no shift, but it gave the smaller shift of Si–H in silicon the wrong sign. All are lines of O, C, Si, Ge or As, so no metal's line was checked, and none was measured at a lone defect in a bulk crystal. They are of the same bond at a surface, at an interface or in a film, where its strain, screening and charge differ. Our shift was too large in 13 of the 14 where our defect was charged (mostly O–H), and too small in 15 of the 22 where it was neutral. On 6 shifts between two forms of a guest, mostly in heavily doped or implanted samples, r²SCAN's mean miss was 2.55 eV (89%), with every sign right. Most of that miss is from two shifts in SiO₂ between forms of opposite charge, which it made about 2.5 times too large.", "known_error": "In our tests in r²SCAN, a cell about twice as large moved 35 shifts at 16 charged defects by a mean 0.02 eV (1.5% of their mean size) and at most 0.08, and 12 shifts at 6 neutral ones by a mean 0.04 eV (6%) and at most 0.15, at a deep defect in silicon. A cutoff of 600 eV with harder PAW files for the light elements moved 20 shifts by a mean 0.01 eV (0.7%). Like atoms' core levels in the perfect cells differ by up to 0.04 eV, and mostly by under 0.01, so a shift of under 0.1 eV means little. Searching 61 defects again, with three times the random moves, found a lower state at 7 of their 183 stable charges (4%).", "notes": ["A list of an atom's neighbours stops at twelve or fourteen, and may skip mere contacts, so more atoms can lie within its range of lengths.", "In our tests on a few gas molecules, the frozen core of this PAW file for Al put two Al 2p shifts a mean 0.15 eV (12%) off all-electron ΔSCF's in PySCF.", "In our tests on a few gas molecules, this PAW file for Hf, with its frozen core, made Hf 4f shifts from the HfO₂ molecule's line about 0.3 eV (19%) larger than all-electron ΔSCF's in PySCF."], "lines": [{"line": "Al 2p", "atom": "Al1", "which": "the defect's own Al", "neighbours_in_r²SCAN": "5 O at 1.89 to 1.98 Å and 1 F at 1.99 Å", "Bader_charge_in_r²SCAN_e": 2.53, "against": "the line of Al_Hf(-1) in the same crystal", "shift_eV": {"r²SCAN": 0.32, "HSE06": 0.32, "PBEsol": 0.3}, "agreement_between_methods": "The three methods agree on the sign. They span 0.02 eV, or 6% of their mean size.", "parts_in_r²SCAN_eV": {"initial_state": 0.24, "screening": 0.08}, "alignment_and_images_included_in_r²SCAN_eV": 0.14, "reference_sites_in_r²SCAN": [{"neighbours": "6 O at 1.89 to 2.12 Å", "Bader_charge_e": 2.52}]}, {"line": "F 1s", "atom": "F2", "which": "the defect's own F", "neighbours_in_r²SCAN": "1 Al at 1.99 Å, 1 Hf at 2.39 Å, 1 Zr at 2.44 Å and 1 O at 2.54 Å", "Bader_charge_in_r²SCAN_e": -0.86, "against": "the line of F_O(+1) in the same crystal", "shift_eV": {"r²SCAN": -0.81, "HSE06": -0.87, "PBEsol": -0.79}, "agreement_between_methods": "The three methods agree on the sign. They span 0.08 eV, or 10% of their mean size.", "parts_in_r²SCAN_eV": {"initial_state": -0.82, "screening": 0.01}, "alignment_and_images_included_in_r²SCAN_eV": -0.22, "reference_sites_in_r²SCAN": [{"neighbours": "2 Hf at 2.14 to 2.28 Å, 1 Zr at 2.32 Å and 5 O at 2.49 to 2.73 Å", "Bader_charge_e": -0.81}]}, {"line": "Hf 4f", "atom": "Hf8", "which": "the Hf whose bonds the defect changes most, or one of several such, which is on or near a site of its own, 2.4 Å from the nearest part of the defect", "neighbours_in_r²SCAN": "6 O at 2.01 to 2.25 Å and 1 F at 2.39 Å", "Bader_charge_in_r²SCAN_e": 2.65, "against": "the line of Hf in the perfect crystal", "shift_eV": {"r²SCAN": 0.21, "HSE06": 0.24, "PBEsol": 0.2}, "agreement_between_methods": "The three methods agree on the sign. They span 0.04 eV, or 18% of their mean size.", "parts_in_r²SCAN_eV": {"initial_state": 0.19, "screening": 0.02}, "alignment_and_images_included_in_r²SCAN_eV": -0.08, "reference_sites_in_r²SCAN": [{"neighbours": "7 O at 2.04 to 2.25 Å", "Bader_charge_e": 2.66}]}], "structure_in_r²SCAN": {"shape": "One Al lies 0.37 Å from a 7-fold site of Hf, with 5 O at 1.89 to 1.98 Å and 1 F at 1.99 Å. One F lies 0.31 Å from a 3-fold site of O, with 1 Al at 1.99 Å, 1 Hf at 2.39 Å, 1 Zr at 2.44 Å and 9 O at 2.54 to 2.99 Å. Those two atoms are 1.99 Å apart. The site of O that holds F is of kind 3 of 4, which has 2 Hf at 2.04 to 2.13 Å and 1 Zr at 2.17 Å in the perfect crystal.", "largest_force_eV_per_Å": 0.03, "triplet_above_the_closed_shell_at_this_structure_and_k_point_eV": 4.62, "nearest_and_most_shifted_atoms": {"columns": "atom, x, y and z (Å from the defect's middle), Bader charge (e), and initial-state shift (eV; Al 2p, F 1s, Hf 4f, O 1s and Zr 3d) from its own site in the perfect crystal, or for one of the defect's own atoms from its reference", "rows": ["Al1 0.548 -0.712 0.432 +2.53 +0.24", "F2 -0.547 0.712 -0.432 -0.86 -0.82", "O3 0.801 0.310 1.997 -1.41 -0.19", "O4 1.958 0.314 -0.432 -1.40 -0.16", "O5 1.585 -1.989 1.478 -1.40 -0.06", "O6 -0.959 -1.630 1.294 -1.42 -0.24", "O7 1.202 -1.957 -0.964 -1.43 -0.30", "Hf8 -2.436 2.011 0.255 +2.65 +0.19", "Zr9 -0.011 2.037 -2.414 +2.67 +0.16", "O10 -1.309 3.195 -1.047 -1.35 +0.23", "O11 -3.225 0.341 -0.534 -1.32 +0.06", "O12 -1.835 1.034 2.003 -1.31 +0.07", "O13 -1.483 -1.836 -1.221 -1.27 -0.57", "O14 -1.803 1.027 -3.047 -1.33 +0.00", "O15 1.303 2.977 -1.062 -1.34 +0.11", "O16 0.798 0.330 -3.095 -1.31 +0.04", "Zr17 -2.693 -0.690 -2.367 +2.66 -0.24", "Hf18 -2.348 -3.010 0.174 +2.65 -0.27"]}, "references": {"Al_Hf(-1)": "One Al lies on a 7-fold site of Hf, with 6 O at 1.89 to 2.12 Å.", "F_O(+1)": "One F lies on a 3-fold site of O, with 2 Hf at 2.14 to 2.28 Å, 1 Zr at 2.32 Å and 5 O at 2.49 to 2.73 Å. The site of O that holds F is of kind 3 of 4, which has 2 Hf at 2.04 to 2.13 Å and 1 Zr at 2.17 Å in the perfect crystal."}, "primitive_cell_Å": ["0.0000 5.0511 0.0000", "-0.0077 0.0000 5.0781", "5.2654 0.0000 -0.0080"], "supercell_matrix": [[-2, 1, -1], [1, -2, -1], [-1, -2, 1]], "nearest_image_Å": 12.5}, "run_times": ["r²SCAN relaxation in VASP, with core levels and a triplet's single point, 3 runs (144 atoms): 734 to 996 s each on 16 vCPUs (AMD EPYC).", "r²SCAN relaxation of the perfect cell in VASP, with core levels (144 atoms): 748 s on 16 vCPUs (AMD EPYC).", "r²SCAN single point in VASP, and its Bader charges in critic2, 4 runs (144 atoms): 203 to 283 s each on 16 vCPUs (AMD EPYC, Intel Xeon).", "r²SCAN single points without a core hole and with each, in VASP, from a semilocal warm-up, 5 runs (144 atoms): 366 to 1,071 s each on 16 vCPUs (AMD EPYC, Intel Xeon).", "HSE06 single point without a core hole, in VASP, from a semilocal warm-up, 4 runs (144 atoms): 1,034 to 1,790 s each on 16 vCPUs (AMD EPYC, Intel Xeon).", "HSE06 single point with a core hole, in VASP, from a semilocal warm-up, 10 runs (144 atoms): 953 to 1,749 s each on 16 vCPUs (AMD EPYC, Intel Xeon).", "PBEsol single points without a core hole and with each, in VASP, from a semilocal warm-up, 5 runs (144 atoms): 162 to 484 s each on 16 vCPUs (AMD EPYC, Intel Xeon).", "PBEsol single point without a core hole, in VASP, from a semilocal warm-up (144 atoms): 122 s on 16 vCPUs (AMD EPYC)."]}